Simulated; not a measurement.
{"formula": "RbInIBr", "space_group": "P4/mmm", "property": "refractive index and optical absorption", "method": {"name": "r²SCAN+rVV10 by independent particles, moved to HSE06's gap, without excitons, local fields, phonons or spin–orbit coupling", "program": "dft", "known_error": "In our tests on 54 crystals with direct gaps over 1.2 eV, it missed the refractive index measured below the gap by 3% on average, while Abbe numbers were about a quarter too high, and absorption near the edge was often only half the measured."}, "notes": ["If p, d or f levels of I form a band edge, spin–orbit coupling mixes them, which can shrink the spread between polarisations.", "The onsets share the error of HSE06's gap. In our tests on 31 oxides and halides of Zn, Cd, Ga, In, Ge, Sn or Sb, HSE06's gap was nearly always narrower than the measured one, by 0.55 eV on average.", "The remaining notes are on the crystal's structure and ground state.", "The gap of a halide in r²SCAN+rVV10 is typically 25 to 35% too narrow, by our tests."], "values": {"refractive_index_at_long_wavelengths": 2.07, "electronic_permittivity": 4.28, "refractive_index_at_589_nm": 2.25, "refractive_index_at_589_nm_by_polarisation": {"across c": 2.15, "along c": 2.44}, "birefringence_at_long_wavelengths": 0.207, "birefringence_at_589_nm": 0.283, "abbe_number": null, "onset_of_direct_absorption_at_1_per_μm_eV": 2.37, "onset_above_band_gap_eV": 0.1, "onset_of_direct_absorption_at_10_per_μm_eV": 3.16, "direct_absorption_at_589_nm_per_μm": 0, "efficiency_of_an_ideal_solar_cell_0.5_μm_thick_by_direct_absorption_percent": 13.7}, "structure": {"cell": {"a": 4.935, "c": 6.836}, "sites": [["Rb", "1a", 0, 0, 0], ["In", "1d", 0.5, 0.5, 0.5], ["I", "1c", 0.5, 0.5, 0], ["Br", "1b", 0, 0, 0.5]], "relaxed_in": "r²SCAN+rVV10", "starting_structure": "a calculated one from the Alexandria database"}, "ground_state": {"method": "r²SCAN+rVV10", "program": "dft", "energy_above_hull_meV_per_atom": 87, "magnetic_order": "none"}, "notes_on_the_results": {"notes": ["Every transition is moved up by 0.42 eV, which makes the least direct gap 2.27 eV, as in HSE06. That is also its band gap.", "The transition across r²SCAN+rVV10's least direct gap, at R, is allowed: its Kane energy 2|p|²/m is 1.16 eV, as a mean over polarisations (1.7 across c and 0.00 along c).", "Some polarisation reaches 1 per μm at 2.32 eV, and at 2.96 eV all of them do, a spread of 0.64 eV. By axis, it is first reached at 2.32 eV across c and 2.96 eV along c.", "Up to 9 eV, the mean ε₂, smoothed by 0.1 eV, has 5 peaks, of which the lowest in energy and the most prominent are 5.0 at 3.8 eV, 4.5 at 5.3 eV, 3.7 at 6.3 eV and 3.9 at 8.8 eV.", "The mean index rises by 0.1759 from 656 to 486 nm, for an Abbe number of 7.1, which doesn't count, since the crystal absorbs at or near those wavelengths.", "Sunlight (AM1.5G) offers 9.4 mA/cm² above the band gap of 2.27 eV, of which a film 500 nm thick on a mirror, with no reflection at its front, absorbs 7.6. With only the radiative loss of a perfect absorber with that gap, a film's efficiency would be 13.7%."]}, "run_times": {"this_property": ["HSE06 single point (4 atoms, 64 k-points): 10 s on 16 vCPUs (Intel Xeon).", "r²SCAN+rVV10 single point with independent-particle optics (4 atoms, 96 k-points, 48-point k-mesh for the optics, 52 bands, k·p interpolation between the k-points): 27 s on 4 vCPUs (Intel Xeon).", "r²SCAN+rVV10 single point with independent-particle optics (4 atoms, 96 k-points, 1 k-point for the optics, 10 empty bands): 14 s on 4 vCPUs (Intel Xeon).", "Together these used 5.4 vCPU-minutes."]}}